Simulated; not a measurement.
{"formula": "Fe4OF7", "space_group": "Cm", "property": "electric field gradients and quadrupole couplings", "method": {"name": "r²SCAN+U (U = 2.5 eV on Fe)", "program": "dft", "known_error": "In our tests on 74 crystals, none a known magnet or with a U, 83 quadrupole couplings lay typically 10% from the measured ones, but small ones can be far off, and in four salts with nearly degenerate d orbitals Fe's Mössbauer splittings were mostly 1.6 to 3 times too large."}, "notes": ["The gradients are for atoms at rest. Vzz is the tensor's principal value of largest size. A coupling is the size of eQVzz/h, for the isotope's tabulated quadrupole moment Q (Stone, IAEA, INDC(NDS)-0833, 2021). A site's number counts its element's sites in the structure's order.", "The gradients are those of the magnetic state, whose order, uneven filling of the orbitals or slight distortion can give a site a gradient or an asymmetry that the structure's symmetry forbids. Where it makes a site's atoms differ, the largest is given. An NQR line leaves out the hyperfine field of that order, which would split it.", "The remaining notes are on the crystal's structure and ground state.", "In our tests on five chlorides and bromides, the gap in r²SCAN with a U was up to 1.5 eV too narrow. We have tested no fluoride, whose gap may be several eV too narrow.", "r²SCAN+U can choose the wrong magnetic order, or give one to a crystal that really has none.", "With a U, an order of the d orbitals can distort a crystal far more than it really does."], "caution": "Some of these results are doubtful; see the notes after them.", "structure": {"cell": {"a": 9.192, "b": 6.709, "c": 6.48, "beta": 134.15}, "sites": [["Fe", "2a", 0, 0, 0], ["Fe", "2a", 0.0039, 0, 0.529], ["Fe", "2a", 0.4638, 0, 0.2168], ["Fe", "2a", 0.4997, 0, 0.7562], ["O", "2a", 0.1749, 0, 0.9153], ["F", "2a", 0.1897, 0, 0.4617], ["F", "2a", 0.7747, 0, 0.5107], ["F", "2a", 0.8034, 0, 0.0786], ["F", "4b", 0.4855, 0.2025, 0.4922], ["F", "4b", 0.4864, 0.2044, 0.9885]], "relaxed_in": "r²SCAN+U (U = 2.5 eV on Fe)", "starting_structure": "a calculated one from the Alexandria database"}, "values": {"sites": {"Fe1": {"Vzz_1e21_V_per_m2": 15.0, "asymmetry": 0.62}, "Fe2": {"Vzz_1e21_V_per_m2": -10.8, "asymmetry": 0.26}, "Fe3": {"Vzz_1e21_V_per_m2": 13.2, "asymmetry": 0.21}, "Fe4": {"Vzz_1e21_V_per_m2": 18.7, "asymmetry": 0.12}, "O": {"Vzz_1e21_V_per_m2": -3.67, "asymmetry": 0.14, "Vzz_axis": "along b", "isotope": "17O", "quadrupole_coupling_size_MHz": 2.27, "highest_NQR_line_MHz": 0.679}, "F1": {"Vzz_1e21_V_per_m2": -6.78, "asymmetry": 0.6}, "F2": {"Vzz_1e21_V_per_m2": 6.86, "asymmetry": 0.89}, "F3": {"Vzz_1e21_V_per_m2": -6.89, "asymmetry": 0.55}, "F4": {"Vzz_1e21_V_per_m2": -6.45, "asymmetry": 0.9}, "F5": {"Vzz_1e21_V_per_m2": -6.19, "asymmetry": 0.76}}}, "ground_state": {"method": "r²SCAN+U", "program": "dft", "energy_above_hull_meV_per_atom": 33, "magnetic_order": "ferrimagnetic"}, "notes_on_the_results": {"notes": ["By Löwdin's projections, O's p orbital along the axis of Vzz holds 1.79 electrons, and the two across it 1.70 each on average. These counts move charge from anions to cations, so they compare only between sites with like neighbours, and to about 0.03 electron. In our tests an imbalance of under 0.2 electron followed the gradient poorly.", "Where the asymmetry is near 1, Vzz's sign and axis say little.", "The remaining notes are on the crystal's structure and ground state.", "The crystal's relaxation began in space group Imm2 with 12 atoms in the primitive cell, and didn't keep that symmetry.", "The electrons with a U may settle in several states, and this is the lowest that a search found in this cell."]}, "run_times": {"this_property": ["r²SCAN+U single point with electric field gradients (12 atoms, 256 k-points, spin-polarised): 48 s on 16 vCPUs (Intel Xeon).", "r²SCAN+U single point (12 atoms, 256 k-points, spin-polarised): 63 s on 16 vCPUs (Intel Xeon).", "Together these used 30 vCPU-minutes."]}}